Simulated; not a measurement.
{"formula": "Na3BaAs2", "space_group": "Immm", "property": "refractive index and optical absorption", "method": {"name": "r²SCAN+rVV10 by independent particles, moved to HSE06's gap, without excitons, local fields, phonons or spin–orbit coupling", "program": "dft", "known_error": "In our tests on 54 crystals with direct gaps over 1.2 eV, it missed the refractive index measured below the gap by 3% on average, while Abbe numbers were about a quarter too high, and absorption near the edge was often only half the measured."}, "notes": ["Local fields, which are strong in a molecule or a molecular ion, would lower the index most along its bonds, and can halve the birefringence.", "The onsets share the error of HSE06's gap. In our tests on 150 semiconductors to which it gave 1 to 4 eV, HSE06 missed the measured gap by 0.3 eV on average, and was up to about 1 eV too narrow in ionic ones.", "Coordinates of k are in the reciprocal axes of the conventional cell.", "The remaining notes are on the crystal's structure and ground state.", "The gap in r²SCAN+rVV10 is typically 20 to 30% too narrow, by our tests."], "caution": "Some of these results are doubtful; see the notes after them.", "structure": {"cell": {"a": 4.762, "b": 8.958, "c": 15.134}, "sites": [["Na", "4g", 0, 0.3409, 0], ["Na", "8l", 0, 0.1883, 0.336], ["Ba", "4i", 0, 0, 0.1362], ["As", "4h", 0, 0.3619, 0.5], ["As", "4j", 0.5, 0, 0.3069]], "relaxed_in": "r²SCAN+rVV10", "starting_structure": "a calculated one from the Alexandria database"}, "values": {"refractive_index_at_long_wavelengths": 2.8, "electronic_permittivity": 7.84, "refractive_index_at_589_nm": 3.32, "refractive_index_at_589_nm_by_polarisation": {"along a": 3.25, "along b": 3.68, "along c": 3.01}, "birefringence_at_long_wavelengths": 0.188, "birefringence_at_589_nm": 0.669, "abbe_number": null, "onset_of_direct_absorption_at_1_per_μm_eV": 1.54, "onset_above_band_gap_eV": 0.07, "onset_of_direct_absorption_at_10_per_μm_eV": 1.86, "direct_absorption_at_589_nm_per_μm": 16, "efficiency_of_an_ideal_solar_cell_0.5_μm_thick_by_direct_absorption_percent": 29.8}, "ground_state": {"method": "r²SCAN+rVV10", "program": "dft", "energy_above_hull_meV_per_atom": 31, "magnetic_order": "none"}, "notes_on_the_results": {"notes": ["Every transition is moved up by 0.28 eV, which makes the least direct gap 1.48 eV, as in HSE06. That is also its band gap, to within 0.02 eV.", "The transition across r²SCAN+rVV10's least direct gap, at a point near k = (0, 0.33, 0), is weak: its Kane energy 2|p|²/m is 0.35 eV, as a mean over polarisations (1.0 along a, 0.00 along b and 0.00 along c). The first transition at that point whose mean Kane energy is 1 eV or more lies 0.77 eV higher.", "Some polarisation reaches 1 per μm at 1.51 eV, and at 1.74 eV all of them do, a spread of 0.23 eV. By axis, it is first reached at 1.51 eV along a, 1.74 eV along b and 1.53 eV along c.", "Up to 8 eV, the mean ε₂, smoothed by 0.1 eV, has a peak of 10 at 3.5 eV.", "Light of 589 nm lies above the direct gap, so the index there is the real part of a complex one, which we haven't tested and which can change fast with the wavelength. The mean index doesn't rise from 656 nm to 486, where it is 3.50 and 3.32, so it has no Abbe number.", "Sunlight (AM1.5G) offers 30.3 mA/cm² above the band gap of 1.46 eV, of which a film 500 nm thick on a mirror, with no reflection at its front, absorbs 27.8. With only the radiative loss of a perfect absorber with that gap, a film's efficiency would be 29.8%.", "Spin–orbit coupling, which is left out, narrows the band gap by 0.06 eV, and may move the onsets by as much."]}, "run_times": {"this_property": ["HSE06 single point with band energies (12 atoms, 48 k-points, bands at 3 k-points): 44 s on 16 vCPUs (Intel Xeon).", "r²SCAN+rVV10 single point with independent-particle optics (12 atoms, 48 k-points, 136 bands, k·p interpolation between the k-points): 59 s on 4 vCPUs (Intel Xeon).", "r²SCAN+rVV10 single point with independent-particle optics (12 atoms, 48 k-points, 1 k-point for the optics, 29 empty bands): 30 s on 4 vCPUs (Intel Xeon).", "Together these used 18 vCPU-minutes."]}}